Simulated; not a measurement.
{"subject": "A step of wet etching: the Ge–Si bond of GeH₂(SiH₃)–SiH₃, attacked in water by H₂O₂ with H₃O⁺, as an oxidant, with 3 further water molecules", "context": "The cluster is a free molecule that stands for one site of SiGe, with no lattice to hold it. The etchant is met in acid peroxide baths. Clusters and etchants are crossed systematically, so this needn't be a workable etch, and one step's rate isn't a film's etch rate.", "cluster_smiles": "[SiH3][GeH2:1][SiH3:2]", "etchant_smiles": "[OH:3][OH:4].[OH3+]", "numbered_atoms": "1 is the centre, 2 leaves it, and 3 or an atom like it attacks, and parts from 4. Protons on N, O, S and halogens are free to move, so the names are of the starting forms.", "total_charge": 1, "method": {"search": "A learned potential (OrbMol-v2), with a correction for the solvent that we fitted to DFT, searched at random for the complexes, intermediates and saddles, with protons passing directly or by way of the other molecules. It kept only paths on which the named etchant breaks the named bond, though a water may bind the centre too, and which leave the cluster's other bonds whole. So an attack by another of the molecules, on another bond or on a capping group may be faster. Most of that search ran on a quicker network that we taught to copy the potential, which then refined the lowest. A further search sought only a 1,2-shift, in which the oxidant's O binds one end of the bond, and the other end moves on to it as the oxidant splits. All structures are closed shells, so no path by way of radicals, or of the solid's own electrons and holes, was searched.", "structures_and_vibrations": "B3LYP-D4 in PySCF, in a C-PCM continuum of water with SMD's radii (but at least 2 Å for metals), then converged the lowest candidates, followed each saddle downhill to both its ends by relaxations in short steps, and gave the vibrations, by differences of its forces. Its basis is def2-SVP on H to F, and def2-TZVP on heavier atoms without the main groups' f functions, with diffuse functions on N, chalcogens and halogens. Every structure, vibration and energy here is from DFT or beyond. ", "energies": "Final energies are single points by PySCF, in the def2-TZVPD basis with density fitting, in SMD's continuum of water at 25 °C, with SMD18's radii for Br and I and at least 2 Å for each metal. Elements past Kr have def2's scalar-relativistic core potentials, and there is no other relativity, no spin–orbit coupling and no counterpoise correction. The second continuum is C-PCM, with 1.2 times the van der Waals radii (1.32 Å for H, and at least 2.4 Å for metals) and no surface tensions. The values in a vacuum are on the same structures. There most ions with two or more negative charges don't bind their last electrons, which only the basis holds in. CCSD(T) is a composite estimate of its basis limit in a vacuum, with ωB97M-V's solvation energy added: Hartree–Fock in quadruple zeta, MP2's correlation extrapolated from triple and quadruple zeta (both by PySCF), and Psi4's DLPNO-CCSD(T) less its local MP2 in triple zeta, with its normal cut-offs, but for a tight one on pairs and looser ones on triples. The bases are jun-cc-pV(n+d)Z for H, B to F and Al to Cl, cc-pwCVnZ for the d block, and aug-cc-pwCVnZ less its highest diffuse shell for the heavier p block, with core potentials from Cu on. The d block's outer cores and the heavier p block's d shells are correlated, and other cores are frozen. On 14 small reactions of ours, the local approximation was 0.014 eV (0.6% of their mean size) from canonical CCSD(T) on average, and at most 0.04 eV (3%), and bound every complex a little too weakly.", "charges_and_bond_orders": "Charges, Wiberg's bond orders (both in intrinsic atomic orbitals) and frontier levels are ωB97M-V's in SMD. Atoms are numbered by their lines in that point's own structure, and angles are in degrees.", "free_energies": "A free energy adds to each method's energy the zero-point and thermal terms of a rigid rotor and harmonic oscillator, with Grimme's free-rotor entropy for soft modes, at 1 mol/L. Each state is the lowest arrangement that was found for it, with no symmetry number or entropy of conformers, so values are for one bond. Changes of conformer and of hydrogen bonds, the moves of protons away from an intermediate's centre or within the reactants' and products' complexes, and a metal's uptake of water are all taken to be fast.", "barriers_and_rates": "The barrier is the largest rise in free energy along the path, from the separate reactants, their complex, or any intermediate that is reached before that rise's top. B3LYP-D4, with estimated thermal terms, judges which minima off the path are so reached. But where such a minimum seemed deep enough to raise the barrier, and its way in lay within about 30 kJ/mol of that top, ωB97M-V at 25 °C settles it for all methods. Every method's barrier is along the path that is lowest by ωB97M-V, which needn't be its own lowest. Rates are Eyring's, with no tunnelling or recrossing. The continuum is that of pure water at 25 °C at every temperature, which is a rough stand-in for a hot or concentrated bath, and its own entropy is counted in the energy. Bringing molecules together costs a gas's entropy here, so a barrier from the separate reactants probably grows too fast with temperature, by roughly 15 kJ/mol in 100 K, and these rates give no reliable activation energy."}, "known_errors": "These calculations missed their check against measurements, in every method. On 31 measured rates of molecules in water, ωB97M-V's barriers are 13 kJ/mol (17%) off on average, which is over a hundredfold in rate. It orders 49 of 53 clearly different pairs of molecules' rates rightly, but its differences are about as far off as the measured ones are large. Against 19 etch rates of Si, Ge and their compounds, each taken as one site's barrier, it's 27 kJ/mol (30%) off, and orders only 16 of 21 clear pairs rightly, so it doesn't predict selectivities. Its 22 activation energies are 30 kJ/mol (51%) too low on average. No molecule tested an oxidation, fluoride's attack on Si, or any bond of Si or Ge but Si–O, and nothing tested HfO₂, ZrO₂, a low-k film or any III–V compound but AlN. For bonds of Ge, ωB97M-V rightly makes SiGe slower than Si in TMAH, but with a barrier 40 kJ/mol (46%) too high. That of Ge in H₂O₂ is 57 (83%) too high, which wrongly makes it slower than Si there, though it really etches far faster. In our oxidations by peroxides, ωB97M-V is on average 14 kJ/mol (about 12% of the barrier) above CCSD(T) at 100 highest saddles whose O–O is over 1.7 Å, by up to 49, but on average level with it at 292 shorter ones. So a barrier with a long O–O is probably too high, and its choice between two mechanisms with unlike O–O lengths is unreliable. The products' complex is the lowest oxidised form that was found, which may lie further steps beyond the last saddle. In our own tests, three new searches in place of the one, with an earlier and less thorough way of following them up, moved 102 barriers by 4 kJ/mol (6%) on average, 13 of them by over 10, and by at most 26. Converging and vibrating the structures again in a triple-zeta basis on every atom moved 21 smaller cases' barriers by 1.2 kJ/mol (1.4%) on average, and by at most 4. The forces leave out the grid's response. Adding it, on a finer grid, moved 34 structures' free energies by 0.3 kJ/mol on average (0.4% of a typical barrier), and by at most 3.", "separate_reactants": {"about": "The zero of every level is the cluster alone at 1 mol/L, and the etchant together with its waters at 1 mol/L, each in the continuum. That leaves out the coming together of H₂O₂ and H₃O⁺ from a dilute bath, whose free energy is +17 kJ/mol by ωB97M-V at 1 mol/L, from three waters round each. The etchant's waters are arranged as in a further search, for forms with fewer hydrogen bonds, whose softer vibrations lower the free energy. ", "cluster": {"centre": "Ge2", "centre's_charge": 0.05, "centre's_neighbours": [{"atoms": "Ge2–Si3", "group": "SiH₃, which leaves", "length_ang": 2.391, "bond_order": 1.0, "charge": 0.44}, {"atoms": "Ge2–Si1", "group": "SiH₃", "length_ang": 2.391, "bond_order": 1.0, "charge": 0.44, "angle_from_the_leaving_atom": 111}, {"atoms": "Ge2–H7", "group": "H", "length_ang": 1.545, "bond_order": 0.97, "charge": -0.07, "angle_from_the_leaving_atom": 109}, {"atoms": "Ge2–H8", "group": "H", "length_ang": 1.545, "bond_order": 0.97, "charge": -0.07, "angle_from_the_leaving_atom": 109}], "highest_filled_eV": -9.633, "lowest_empty_eV": 1.108}, "etchant_with_its_waters": {"molecules": "H₂O₂ + H₃O⁺ + 3 H₂O", "highest_filled_eV": -10.837, "imaginary_modes_counted_as_real_per_cm": ["13i"]}}, "mechanism": "oxidation in one step", "lowest_path_found": [{"point": "the reactants' complex", "molecules": "GeSi₂H₈ + H₂O₂ + H₃O⁺ + 3 H₂O", "free_energy_at_25_C_kJ_per_mol": {"ωB97M-V": 31.0, "PBE0-D3(BJ)": 27.8, "r²SCAN-D4": 31.6, "LC-ωPBE-D3(BJ)": 29.5, "ωB97M-V in C-PCM": 45.2}, "energy_without_thermal_terms_by_ωB97M-V_kJ_per_mol": -24.7, "centre": "Ge2", "centre's_charge": 0.05, "centre's_neighbours": [{"atoms": "Ge2–Si3", "group": "SiH₃, which leaves", "length_ang": 2.392, "bond_order": 1.0, "charge": 0.44}, {"atoms": "Ge2–Si1", "group": "SiH₃", "length_ang": 2.391, "bond_order": 1.0, "charge": 0.43, "angle_from_the_leaving_atom": 112}, {"atoms": "Ge2–H13", "group": "H", "length_ang": 1.546, "bond_order": 0.97, "charge": -0.07, "angle_from_the_leaving_atom": 109}, {"atoms": "Ge2–H14", "group": "H", "length_ang": 1.545, "bond_order": 0.96, "charge": -0.08, "angle_from_the_leaving_atom": 110}]}, {"point": "saddle 1", "what": "Between the two ends of its descents, Ge2–O4 forms, Si3–O4 forms, Ge2–Si3 breaks, O4–O5 breaks, H21 moves from O6 to O5 and H27 moves from O4 to O9.", "unstable_mode_per_cm": "435i", "that_mode_mostly_changes": ["O4–O5", "Si3–O4", "Ge2–O4"], "free_energy_at_25_C_kJ_per_mol": {"ωB97M-V": 137.4, "PBE0-D3(BJ)": 127.2, "r²SCAN-D4": 102.2, "LC-ωPBE-D3(BJ)": 154.5, "ωB97M-V in C-PCM": 146.6}, "energy_without_thermal_terms_by_ωB97M-V_kJ_per_mol": 77.0, "centre": "Ge2", "centre's_charge": 0.02, "centre's_neighbours": [{"atoms": "Ge2–Si3", "group": "SiH₃(O), which leaves", "length_ang": 2.47, "bond_order": 0.81, "charge": 0.61}, {"atoms": "Ge2–Si1", "group": "SiH₃", "length_ang": 2.394, "bond_order": 1.0, "charge": 0.42, "angle_from_the_leaving_atom": 106}, {"atoms": "Ge2–O4", "group": "O(O)(Si)", "length_ang": 2.725, "bond_order": 0.12, "charge": -0.5, "hydrogen_bonds_accepted": 1, "angle_from_the_leaving_atom": 43}, {"atoms": "Ge2–H13", "group": "H", "length_ang": 1.55, "bond_order": 0.96, "charge": -0.08, "angle_from_the_leaving_atom": 104}, {"atoms": "Ge2–H14", "group": "H", "length_ang": 1.548, "bond_order": 0.95, "charge": -0.09, "angle_from_the_leaving_atom": 123}], "other_changing_bonds": [{"atoms": "Si3–O4", "length_ang": 1.921, "bond_order": 0.35}, {"atoms": "O4–O5", "length_ang": 1.578, "bond_order": 0.83}, {"atoms": "O4–H27", "length_ang": 1.533, "bond_order": 0.19}, {"atoms": "O5–H21", "length_ang": 1.07, "bond_order": 0.57}, {"atoms": "O6–H21", "length_ang": 1.418, "bond_order": 0.26}, {"atoms": "O9–H27", "length_ang": 1.036, "bond_order": 0.64}]}, {"point": "the products' complex", "molecules": "GeSi₂H₈O + H₃O⁺ + 4 H₂O", "free_energy_at_25_C_kJ_per_mol": {"ωB97M-V": -400.2, "PBE0-D3(BJ)": -385.9, "r²SCAN-D4": -395.5, "LC-ωPBE-D3(BJ)": -394.8, "ωB97M-V in C-PCM": -395.8}, "energy_without_thermal_terms_by_ωB97M-V_kJ_per_mol": -462.0, "centre": "Ge2", "centre's_charge": 0.63, "centre's_neighbours": [{"atoms": "Ge2–Si3", "group": "SiH₃(O), which leaves", "length_ang": 3.164, "bond_order": 0, "charge": 1.0}, {"atoms": "Ge2–Si1", "group": "SiH₃", "length_ang": 2.395, "bond_order": 0.97, "charge": 0.44}, {"atoms": "Ge2–O4", "group": "O(Si)", "length_ang": 1.875, "bond_order": 0.64, "charge": -0.94, "hydrogen_bonds_accepted": 2}, {"atoms": "Ge2–H13", "group": "H", "length_ang": 1.533, "bond_order": 0.95, "charge": -0.07}, {"atoms": "Ge2–H14", "group": "H", "length_ang": 1.54, "bond_order": 0.94, "charge": -0.08}]}], "barrier": {"at_25_C_kJ_per_mol": {"ωB97M-V": 137.4, "PBE0-D3(BJ)": 127.2, "r²SCAN-D4": 102.2, "LC-ωPBE-D3(BJ)": 154.5, "ωB97M-V in C-PCM": 146.6}, "range_over_the_methods_kJ_per_mol": 52.3, "that_range_as_percent_of_ωB97M-V's_barrier": 38, "by_ωB97M-V_it_runs": "from the separate reactants to saddle 1", "its_parts_by_ωB97M-V_kJ_per_mol": {"energy_in_a_vacuum": 95.6, "the_continuum": -18.6, "zero_point_energy": 4.1, "thermal_enthalpy": -2.9, "minus_T_times_entropy": 59.1}, "the_same_rise_by_the_structures'_B3LYP-D4_kJ_per_mol": 132.0}, "rates": [{"celsius": 25, "barrier_by_ωB97M-V_kJ_per_mol": 137.4, "log10_of_the_rate_per_second_with_1_mol_per_L_of_etchant_with_its_parts_together": {"ωB97M-V": -11.3, "PBE0-D3(BJ)": -9.5, "r²SCAN-D4": -5.1, "LC-ωPBE-D3(BJ)": -14.3, "ωB97M-V in C-PCM": -12.9}}, {"celsius": 80, "barrier_by_ωB97M-V_kJ_per_mol": 148.4, "log10_of_the_rate_per_second_with_1_mol_per_L_of_etchant_with_its_parts_together": {"ωB97M-V": -9.1, "PBE0-D3(BJ)": -7.6, "r²SCAN-D4": -3.9, "LC-ωPBE-D3(BJ)": -11.6, "ωB97M-V in C-PCM": -10.4}}], "rival_saddles": [{"between_the_same_states_as": "saddle 1", "point": "saddle 2", "what": "Between the two ends of its descents, Ge2–O4 forms, Si3–O4 forms, Ge2–Si3 breaks, O4–O5 breaks, H18 moves from O4 to O6 and H25 moves from O8 to O5.", "unstable_mode_per_cm": "610i", "that_mode_mostly_changes": ["O4–O5", "Si3–O4", "Ge2–O4"], "free_energy_at_25_C_kJ_per_mol": {"ωB97M-V": 150.6, "PBE0-D3(BJ)": 127.6, "r²SCAN-D4": 88.6, "LC-ωPBE-D3(BJ)": 174.8, "ωB97M-V in C-PCM": 147.1}, "energy_without_thermal_terms_by_ωB97M-V_kJ_per_mol": 99.1, "centre": "Ge2", "centre's_charge": 0.1, "centre's_neighbours": [{"atoms": "Ge2–Si3", "group": "SiH₃(O), which leaves", "length_ang": 2.539, "bond_order": 0.71, "charge": 0.6}, {"atoms": "Ge2–Si1", "group": "SiH₃", "length_ang": 2.387, "bond_order": 0.99, "charge": 0.45, "angle_from_the_leaving_atom": 126}, {"atoms": "Ge2–O4", "group": "OH(O)(Si)", "length_ang": 2.646, "bond_order": 0.17, "charge": -0.43, "hydrogen_bonds_accepted": 0, "angle_from_the_leaving_atom": 45}, {"atoms": "Ge2–H13", "group": "H", "length_ang": 1.546, "bond_order": 0.95, "charge": -0.07, "angle_from_the_leaving_atom": 102}, {"atoms": "Ge2–H14", "group": "H", "length_ang": 1.549, "bond_order": 0.95, "charge": -0.07, "angle_from_the_leaving_atom": 96}], "other_changing_bonds": [{"atoms": "Si3–O4", "length_ang": 2.003, "bond_order": 0.34}, {"atoms": "O4–O5", "length_ang": 1.708, "bond_order": 0.71}, {"atoms": "O4–H18", "length_ang": 1.04, "bond_order": 0.63}, {"atoms": "O5–H25", "length_ang": 1.498, "bond_order": 0.2}, {"atoms": "O6–H18", "length_ang": 1.52, "bond_order": 0.2}, {"atoms": "O8–H25", "length_ang": 1.039, "bond_order": 0.63}]}], "net_reaction": {"about": "That bond's reaction with the neutral reagent, between separate molecules in the continuum with no explicit water, each at 1 mol/L but for water, which is pure. The path's own products may differ from these, as by taking up water. Against eight measured equilibria, ωB97M-V's net reactions are 28 kJ/mol (109%) too favourable for the four in which HF replaces a borate's OH, and 6 (47%) off on average for the rest.", "smiles": "OO + [SiH3][GeH2][SiH3] >> O + [SiH3][O][GeH2][SiH3]", "free_energy_at_25_C_kJ_per_mol": {"ωB97M-V": -418.4, "PBE0-D3(BJ)": -397.1, "r²SCAN-D4": -407.7, "LC-ωPBE-D3(BJ)": -411.7, "CCSD(T)": -424.4, "ωB97M-V in C-PCM": -416.4}, "energy_without_thermal_terms_by_ωB97M-V_kJ_per_mol": -433.1}, "starts_in_the_search": 13119, "doubts": ["Some of these results are doubtful; see the notes after them."], "series": ["Ge–SiH₃, with H or SiH₃ on the centre, in which what changes is the number of SiH₃ groups on the centre", "Ge(SiH₃)–SiH₃, with H or OH on the centre, in which what changes is the number of OH groups on the centre", "Ge(SiH₃)–SiH₃, with H or F on the centre, in which what changes is the number of F groups on the centre", "MH₂ with two M′H₃ groups, one of which leaves, in which what changes is the elements M and M′", "GeH₂(SiH₃)–SiH₃ with each etchant"], "structures_ang": {"the separate cluster": ["Si -1.481 -1.152 -0.720", "Ge -0.502 0.791 0.270", "Si 1.864 0.550 0.514", "H -1.223 -2.344 0.131", "H -2.951 -0.991 -0.875", "H -0.888 -1.396 -2.061", "H -0.806 2.025 -0.609", "H -1.141 1.042 1.655", "H 2.465 1.764 1.126", "H 2.170 -0.618 1.382", "H 2.494 0.328 -0.813"], "the reactants' complex": ["Si 1.995 -0.329 1.349", "Ge 0.928 -2.277 0.462", "Si -0.942 -2.953 1.790", "O -2.466 2.224 0.882", "O -2.088 0.905 1.325", "O -0.120 1.468 -1.945", "O 0.023 3.130 0.051", "O 2.038 0.202 -2.494", "O -1.931 -0.238 -1.192", "H 3.144 0.082 0.501", "H 2.497 -0.614 2.718", "H 1.036 0.801 1.427", "H 1.955 -3.432 0.413", "H 0.474 -2.017 -0.992", "H -1.955 -1.869 1.853", "H -1.583 -4.168 1.222", "H -0.492 -3.260 3.173", "H -1.596 2.628 0.645", "H -2.071 0.394 0.479", "H 0.001 2.115 -1.173", "H -0.826 0.788 -1.677", "H 0.763 0.972 -2.127", "H 0.119 4.065 -0.193", "H 0.733 2.949 0.690", "H 1.930 -0.726 -2.226", "H 2.809 0.517 -1.994", "H -1.617 -1.155 -1.264", "H -2.757 -0.201 -1.704"], "saddle 1": ["Si -0.736 2.527 -2.875", "Ge 1.090 1.948 -1.438", "Si 0.333 2.402 0.869", "O 0.620 0.503 0.824", "O 0.368 -0.293 2.163", "O 1.595 -2.412 1.727", "O 0.624 -3.149 -0.762", "O -2.143 -1.044 1.740", "O -0.857 -1.031 -0.587", "H -0.321 2.627 -4.301", "H -1.320 3.835 -2.474", "H -1.804 1.497 -2.777", "H 2.240 2.963 -1.666", "H 1.628 0.569 -1.886", "H 0.246 3.887 0.491", "H 1.272 2.533 2.020", "H -1.092 2.214 1.267", "H -1.530 -1.195 0.133", "H -0.328 -1.893 -0.714", "H -0.611 -0.540 2.122", "H 0.915 -1.195 1.988", "H 1.337 -2.735 0.830", "H 0.170 -4.007 -0.814", "H 2.557 -2.281 1.696", "H -2.846 -0.387 1.872", "H -2.441 -1.848 2.198", "H -0.209 -0.360 -0.134", "H 1.243 -3.135 -1.512"], "the products' complex": ["Si -2.407 -2.093 -1.045", "Ge -2.173 -0.223 0.433", "Si -0.165 -1.268 2.644", "O -0.499 -0.405 1.256", "O 0.872 1.891 1.017", "O 0.306 0.782 -2.703", "O 3.126 0.917 0.302", "O 1.424 -0.898 -0.808", "O 0.062 2.939 -1.124", "H -1.424 -1.988 -2.149", "H -2.169 -3.338 -0.274", "H -3.787 -2.092 -1.590", "H -2.069 1.159 -0.222", "H -3.159 -0.216 1.617", "H -0.887 -0.678 3.796", "H -0.584 -2.680 2.470", "H 1.298 -1.185 2.855", "H 0.758 -0.835 -0.092", "H 1.822 1.556 0.795", "H 0.117 2.180 -1.771", "H 0.738 0.126 -2.106", "H 0.927 0.907 -3.436", "H 2.724 0.124 -0.129", "H 3.672 0.576 1.028", "H 1.528 -1.845 -0.990", "H 0.323 1.063 1.148", "H -0.880 3.168 -1.069", "H 0.509 2.356 0.147"], "saddle 2": ["Si -0.897 -3.310 -2.095", "Ge -2.004 -2.256 -0.262", "Si -1.807 0.184 0.407", "O -0.418 -0.259 -0.966", "O 0.681 0.789 -1.748", "O 1.462 -1.455 0.292", "O 2.425 0.617 1.865", "O 1.548 2.319 0.078", "O -0.371 3.775 0.992", "H -1.202 -2.557 -3.339", "H -1.363 -4.712 -2.264", "H 0.572 -3.318 -1.884", "H -1.751 -2.976 1.083", "H -3.532 -2.229 -0.520", "H -0.767 0.710 1.322", "H -2.373 1.193 -0.517", "H -2.948 -0.082 1.365", "H 0.347 -0.771 -0.482", "H 0.030 1.219 -2.333", "H 1.891 -0.780 0.868", "H 2.159 -1.781 -0.298", "H 1.890 1.706 0.805", "H 1.980 0.658 2.729", "H 3.375 0.679 2.059", "H 1.161 1.720 -0.678", "H 0.794 2.890 0.464", "H -0.078 4.651 1.292", "H -0.804 3.376 1.765"]}, "notes_on_the_results": {"doubts": ["By r²SCAN-D4, saddle 2 is lower than saddle 1, so its own lowest path would cross that one."]}, "run_times": ["search by a learned potential (OrbMol-v2) plus a model of solvation, 3 runs (28 atoms): 413 to 999 s each on 32 vCPUs (AMD EPYC, Intel Xeon).", "convergence of saddles, with the descents to their ends, by B3LYP-D4 in C-PCM water, in PySCF, 2 runs (28 atoms): 1,033 to 1,130 s each on 8 vCPUs (AMD EPYC).", "relaxation of the lowest candidates by B3LYP-D4 in C-PCM water, in PySCF, 2 runs (28 atoms): 394 to 443 s each on 8 vCPUs (AMD EPYC).", "vibrations by B3LYP-D4 in C-PCM water, in PySCF, 5 runs (17 to 28 atoms): 222 to 1,289 s each on 16 vCPUs (AMD EPYC, Intel Xeon).", "def2-TZVPD single points in PySCF, in four functionals in SMD water, and in ωB97M-V also in C-PCM and a vacuum, 9 runs (3 to 28 atoms): 18 to 1,024 s each on 4 vCPUs (AMD EPYC, Intel Xeon).", "search by a learned potential (OrbMol-v2) plus a model of solvation, 4 runs (11 to 17 atoms): 19 to 549 s each on 16 vCPUs (AMD EPYC, Intel Xeon).", "relaxation of the lowest candidates by B3LYP-D4 in C-PCM water, in PySCF, 9 runs (3 to 17 atoms): 17 to 216 s each on 4 vCPUs (AMD EPYC).", "vibrations by B3LYP-D4 in C-PCM water, in PySCF, 4 runs (3 to 12 atoms): 7 to 196 s each on 4 vCPUs (AMD EPYC).", "search by a learned potential (OrbMol-v2) plus a model of solvation, 2 runs (3 to 4 atoms): 10 to 60 s each on 4 vCPUs (AMD EPYC)."]}